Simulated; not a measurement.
{"formula": "GaMoO3", "space_group": "C2/c", "property": "altermagnetism and spin splitting", "method": {"name": "r²SCAN+U (U = 2.7 eV on Mo)", "program": "dft", "known_error": "Its classing of a given order agreed with a second analysis for all 137 antiferromagnets in our tests, so it is as sure as the calculated order and structure."}, "notes": ["These values belong to the calculated collinear order, which may well not be the real one, and another order would have others.", "The remaining notes are on the crystal's structure and ground state.", "The gap in r²SCAN+U may be too narrow, but a U on Mo or W can also open a gap in a crystal that is really a metal.", "r²SCAN+U can choose the wrong magnetic order, or give one to a crystal that really has none."], "caution": "The crystal's structure or ground state is in some doubt; see the notes after the results.", "structure": {"cell": {"a": 10.967, "b": 9.061, "c": 5.73, "beta": 114.02}, "sites": [["Ga", "8f", 0.2029, 0.0814, 0.1859], ["Mo", "4e", 0, 0.4068, 0.25], ["Mo", "4e", 0, 0.7631, 0.25], ["O", "8f", 0.1081, 0.2515, 0.1519], ["O", "8f", 0.1114, 0.4129, 0.6647], ["O", "8f", 0.1476, 0.0665, 0.8333]], "relaxed_in": "r²SCAN+U (U = 2.7 eV on Mo)", "starting_structure": "a calculated one from the Alexandria database"}, "values": {"is_altermagnet": false, "largest_spin_moment_within_a_sphere_μB": 1.76}, "ground_state": {"method": "r²SCAN+U", "program": "dft", "energy_above_hull_meV_per_atom": 92, "magnetic_order": "antiferromagnetic"}, "notes_on_the_results": {"notes": ["In the calculated order, spins are opposed in all of the Mo1–Mo2 pairs at 3.23 Å and in half at 3.25 Å. An element's sites are numbered as they come in the structure. The real crystal's pattern can be another.", "It isn't an altermagnet, since a translation takes one spin's atoms to the other's, which makes the two spins' bands the same at every k-point. None of the orders that were searched is one.", "The remaining notes are on the crystal's structure and ground state.", "The crystal lies 92 meV per atom above another structure of this formula, one from our own calculations in space group C2/m.", "In its magnetic order, a distortion strains the crystal by up to 0.8% and shifts atoms by up to 0.03 Å, which is averaged out in the structure that is given.", "A U works against bonds between atoms of Mo or W, and favours moments in their place: in our tests with r²SCAN, it removed the pairs of MoO₂'s measured structure, and took the real La₂Mo₂O₇ from 9 to 67 meV per atom above the hull. Here such atoms have moments and lie near enough to bond, so those moments, the structure and any gap may be false, and the crystal may seem more stable than it is."]}}